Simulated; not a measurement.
{"formula": "Sr3Cu2Sc2O5Se2", "space_group": "I4/mmm", "property": "dielectric response", "method": {"name": "r²SCAN perturbation theory, at 0 K", "program": "dft", "known_error": "In our tests against measurements, in r²SCAN, electronic permittivities over 5, in transition metals' compounds, were typically 16% too high (12 crystals)."}, "notes": ["Our six compounds of Cu had electronic permittivities 15 to 38% too high.", "The indices and the reflectance, at normal incidence, hold well below the gap and above the vibrations, and the polarisability is by Clausius and Mossotti's relation. A single permittivity is a mean over directions, and the single index and the reflectance follow from the mean electronic permittivity. The principal indices are listed lowest first, and the birefringence is their spread.", "Tensors have x along a and y in the plane of a and b, and a Born tensor is that of the atom at its site's listed position, with a row for each direction of the field. An element's sites are numbered in the structure's order.", "The listed frequencies are harmonic, at Γ and transverse, with each degenerate set given once. Stability away from Γ wasn't calculated.", "The remaining notes are on the crystal's structure and ground state.", "r²SCAN binds monovalent Cu in oxides too weakly against divalent Cu and the metal, by about 0.1 eV for each Cu atom in our test against measurement. So it makes Cu₂O unstable against CuO and Cu, though the real one is stable.", "r²SCAN puts Cu's and Ag's filled d levels too high, so such a compound's gap is typically 0.8 to 1.5 eV too narrow, and can close."], "caution": "Some of these results are doubtful; see the notes after them.", "values": {"static_permittivity": null, "electronic_permittivity": 5.39, "ionic_permittivity": null, "refractive_index": 2.32, "principal_refractive_indices": [2.236, 2.362, 2.362], "birefringence": 0.126, "reflectance_below_the_gap": 0.158, "electronic_polarisability_Å3_per_formula_unit": 31.8, "static_permittivity_tensor": null, "electronic_permittivity_tensor": [[5.58, 0, 0], [0, 5.58, 0], [0, 0, 5.0]], "born_charges_e": [{"site": "Sr1", "mean": 2.74, "tensor": [[2.52, 0, 0], [0, 2.52, 0], [0, 0, 3.18]]}, {"site": "Sr2", "mean": 2.59, "tensor": [[2.57, 0, 0], [0, 2.57, 0], [0, 0, 2.61]]}, {"site": "Cu", "mean": 0.86, "tensor": [[1.07, 0, 0], [0, 1.07, 0], [0, 0, 0.45]]}, {"site": "Sc", "mean": 4.17, "tensor": [[4.07, 0, 0], [0, 4.07, 0], [0, 0, 4.39]]}, {"site": "O1", "mean": -2.81, "tensor": [[-1.72, 0, 0], [0, -1.72, 0], [0, 0, -4.98]]}, {"site": "O2", "mean": -2.79, "tensor": [[-3.82, 0, 0], [0, -2.13, 0], [0, 0, -2.43]]}, {"site": "Se", "mean": -2.0, "tensor": [[-2.16, 0, 0], [0, -2.16, 0], [0, 0, -1.69]]}], "infrared_active_frequencies_cm-1": [19, 66, 67, 113, 126, 158, 159, 182, 228, 311, 349, 520, 748], "permittivity_that_each_adds": null, "other_optical_frequencies_cm-1": [25, 81, 97, 124, 162, 184, 196, 205, 218, 280, 306, 487, 519], "highest_polar_longitudinal_frequency_cm-1": 812}, "structure": {"cell": {"a": 4.1, "c": 26.681}, "sites": [["Sr", "2a", 0, 0, 0], ["Sr", "4e", 0, 0, 0.1399], ["Cu", "4d", 0, 0.5, 0.25], ["Sc", "4e", 0, 0, 0.4261], ["O", "2b", 0, 0, 0.5], ["O", "8g", 0, 0.5, 0.0834], ["Se", "4e", 0, 0, 0.3045]], "relaxed_in": "r²SCAN", "starting_structure": "a calculated one from the Open Quantum Materials Database"}, "ground_state": {"method": "r²SCAN", "program": "dft", "energy_above_hull_meV_per_atom": 9, "magnetic_order": "none"}, "notes_on_the_results": {"notes": ["The static permittivity is too unsure to count as a result. A polar vibration, at 19 cm⁻¹, is too near zero to tell whether the crystal would distort, since for such a vibration a real frequency under 20 cm⁻¹ can't be told from an imaginary one. As calculated, the static permittivity would be 146 in the plane of a and b and 30.2 along c, with a mean of 107. The polar vibrations' mean frequency, weighted by what each adds and taken over inverse squares, is only roughly 21 cm⁻¹.", "The lowest optical vibration's kinetic energy is 86% Sr, and the highest one's 90% O.", "The structure's symmetry forbids piezoelectricity."]}, "run_times": {"this_property": ["r²SCAN DFPT Γ-point phonons, permittivity and Born charges with their ground state (14 atoms, 81 k-points, further k-points of its own for the field's response): 48 s on 16 vCPUs (AMD EPYC).", "r²SCAN DFPT Γ-point phonons with their ground state (14 atoms, 256 k-points): 63 s on 16 vCPUs (AMD EPYC).", "Together these used 30 vCPU-minutes."]}}